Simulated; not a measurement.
{"formula": "TiNiRhSn", "space_group": "I-4m2", "property": "relaxed structure and formation energy", "method": {"name": "r²SCAN", "program": "dft", "known_error": "On magnetic metals in our tests, it missed measured formation enthalpies by 0.08 eV per atom and volumes by 2% on average. Its competing phases and elements may have used any of our builds. Put on one zero, their energies agreed within 0.13 meV per atom in nine of ten, but about one magnetic run in fifty ended in another state."}, "notes": ["A learned potential took the relaxation's first steps, and DFT finished it. No distortion of lower symmetry was looked for, except any that an order of spins or orbitals brings, so the crystal may be unstable against one.", "The values with spin–orbit coupling rest on a further run, with no atom moved and the spins started along c. All the others leave it out.", "The hull is built from a list of measured and predicted phases of these elements, in the same method. Most of those were relaxed by a learned potential and then loosely by DFT, which in a few left the potential's cell as it was.", "In our tests the cohesive energies of 22 transition metals missed by 0.4 eV per atom on average, and a compound carries its elements' errors in proportion.", "The states at the Fermi level are averaged over about 0.1 eV.", "Our list of phases has no other structure of this formula, so none was compared.", "r²SCAN puts grey tin, the reference for Sn, about 0.1 eV per atom too far below white tin, the metal (against the real difference in Mehl et al., arXiv:2010.07168). So a metal's formation energy can be about 0.1 eV too high for each Sn atom, as our fit to measured intermetallics also finds, with a wide scatter. That changes its energy above the hull only where elemental Sn is a competing phase.", "r²SCAN can give a metal moments that are too large, or that the real one lacks, and can choose the wrong order."], "values": {"formation_energy_eV_per_atom": -0.565, "energy_above_hull_meV_per_atom": 68, "cohesive_energy_eV_per_atom": 5.08, "band_gap_eV": 0.0, "states_at_fermi_level_per_eV_per_atom": 0.19, "unenhanced_sommerfeld_coefficient_mJ_per_K2_per_mol_of_atoms": 0.44, "density_g_per_cm3": 9.12, "volume_Å3_per_atom": 14.94, "magnetic_order": "ferromagnetic", "kind_of_order_is_decided_in_this_method": true, "net_moment_μB_per_formula_unit": 1.02, "formation_energy_with_spin_orbit_eV_per_atom": -0.563, "band_gap_with_spin_orbit_eV": 0.0, "states_at_fermi_level_with_spin_orbit_per_eV_per_atom": 0.19, "dimensions_of_bonding": 3, "is_polar": false, "nearest_neighbours_Å": {"Ni–Sn": 2.71, "Ti–Ni": 2.71, "Ti–Rh": 2.71}, "neighbours": {"Ti": "4 Ni at 2.71 Å, 4 Rh at 2.71 Å and 4 Sn at 2.91 Å [cuboctahedron]", "Ni": "4 Ti at 2.71 Å, 4 Sn at 2.71 Å and 4 Rh at 2.91 Å [cuboctahedron]", "Rh": "4 Ti at 2.71 Å, 4 Sn at 2.71 Å and 4 Ni at 2.91 Å [cuboctahedron]", "Sn": "4 Ni at 2.71 Å, 4 Rh at 2.71 Å and 4 Ti at 2.91 Å [cuboctahedron]"}, "lowest_mixture_of_other_formulas": [{"formula": "Rh2TiSn", "space_group": "I4/mmm", "share_of_atoms": 0.5, "formation_energy_eV_per_atom": -0.783, "structure_is_from": "OQMD"}, {"formula": "TiNiSn", "space_group": "F-43m", "share_of_atoms": 0.258, "formation_energy_eV_per_atom": -0.581, "structure_is_from": "the Materials Project"}, {"formula": "TiNi3", "space_group": "P6_3/mmc", "share_of_atoms": 0.156, "formation_energy_eV_per_atom": -0.465, "structure_is_from": "the Materials Project"}, {"formula": "Ni6Sn5", "space_group": "C2/c", "share_of_atoms": 0.086, "formation_energy_eV_per_atom": -0.226, "structure_is_from": "our own calculations"}], "energy_above_that_mixture_meV_per_atom": 68}, "structure": {"cell": {"a": 4.121, "c": 7.038}, "sites": [["Ti", "2a", 0, 0, 0], ["Ni", "2c", 0, 0.5, 0.25], ["Rh", "2d", 0, 0.5, 0.75], ["Sn", "2b", 0, 0, 0.5]], "relaxed_in": "r²SCAN", "before_relaxation": {"source": "a calculated one from the Alexandria database", "space_group": "I-4m2", "cell": {"a": 4.163, "c": 7.074}, "sites": [["Ti", "2a", 0, 0, 0], ["Ni", "2c", 0, 0.5, 0.25], ["Rh", "2d", 0, 0.5, 0.75], ["Sn", "2b", 0, 0, 0.5]]}}, "notes_on_the_results": {"notes": ["The formation energy is relative to ω-Ti (lower in r²SCAN than its usual form), ferromagnetic fcc Ni, fcc Rh and grey Sn.", "It has no gap, as the valence and conduction bands overlap, by at least 0.32 eV.", "With spin–orbit coupling it has no gap, as the valence and conduction bands, of both spins together, overlap by at least 0.29 eV. Without it there is none, as they overlap by at least 0.31 eV. The two overlaps come from different k-points, so a change in them needn't all be the coupling's."]}, "run_times": {"relaxation_and_ground_state": ["The learned potential PET-OMat, first guess at the structure, which DFT may not use (4 atoms): 6 s on 4 vCPUs (AMD EPYC).", "r²SCAN single point, 9 runs: from 10 s (4 atoms, 144 k-points, spin-polarised) to 48 s (16 atoms, 200 k-points, spin-polarised, light settings) on 4 vCPUs (Intel Xeon), summing to 3.4 min.", "r²SCAN single point, 7 runs (spin-polarised): from 11 s (8 atoms, 500 k-points, light settings) to 83 s (8 atoms, 1,728 k-points) on 16 vCPUs (Intel Xeon), summing to 4.6 min.", "r²SCAN relaxation (4 atoms, 600 k-points, spin-polarised, 5 steps): 31 s on 4 vCPUs (Intel Xeon).", "r²SCAN relaxation, 2 runs (spin-polarised, 4 steps): 43 s (4 atoms, 3,456 k-points) and 65 s (8 atoms, 1,728 k-points) on 16 vCPUs (Intel Xeon).", "r²SCAN single point with band energies, 2 runs (4 atoms, 3,456 k-points, spin-polarised): 22 s (bands at 301 k-points) and 39 s (bands at 1,203 k-points) on 16 vCPUs (Intel Xeon).", "r²SCAN single point with band energies, 2 runs (4 atoms, 3,456 k-points, spin-polarised): 52 s (bands at 28 k-points) and 82 s (bands at 15 k-points) on 4 vCPUs (Intel Xeon).", "r²SCAN single point with density of states (4 atoms, 14×14×14 k-mesh, spin-polarised): 16 s on 16 vCPUs (Intel Xeon).", "r²SCAN+SOC single point with density of states (4 atoms, 14×14×14 k-mesh): 38 s on 16 vCPUs (Intel Xeon).", "r²SCAN+SOC single point with band energies (4 atoms, 14×14×14 k-mesh, bands at 18 k-points): 50 s on 16 vCPUs (Intel Xeon).", "Together these used 2.9 vCPU-hours."]}}